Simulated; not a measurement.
{"formula": "CsYCoBr6", "space_group": "C2", "property": "Bader charges", "method": {"name": "r²SCAN+U+rVV10 (U = 2.3 eV on Co), with Bader's analysis of the density", "program": "our DFT code", "known_error": "In our tests on over 100 crystals, our DFT code's and VASP's mean charges of an element differed by 0.01 e in the median, and by about 0.3 e at most, in perchlorates, where our DFT code's match a calculation with all the electrons."}, "notes": ["A Bader charge is not an oxidation state: in a salt it's usually smaller, and in an alloy it also counts how the atoms share the space.", "Our own script averages the atoms' charges, and gives any maximum of the density on a bond between two like atoms of a non-metal or metalloid to those atoms.", "The remaining notes are on the crystal's structure and ground state.", "The crystal's structure is within 0.1 Å of space group P312.", "In our tests on five chlorides and bromides, the gap in r²SCAN with a U was up to 1.5 eV too narrow.", "r²SCAN+U+rVV10 can choose the wrong magnetic order, or give one to a crystal that really has none.", "With a U, an order of the d orbitals can distort a crystal far more than it really does."], "caution": "The crystal's structure or ground state is in some doubt; see the notes after the results.", "structure": {"cell": {"a": 6.926, "b": 12.06, "c": 8.101, "beta": 90.01}, "sites": [["Cs", "2a", 0, 0, 0], ["Y", "2b", 0, 0.6662, 0.5], ["Co", "2b", 0, 0.3335, 0.5], ["Br", "4c", 0.1299, 0.4906, 0.3059], ["Br", "4c", 0.1666, 0.1867, 0.3093], ["Br", "4c", 0.1956, 0.8222, 0.3085]], "relaxed_in": "r²SCAN+U+rVV10 (U = 2.3 eV on Co)", "starting_structure": "a calculated one from the Alexandria database"}, "values": {"mean_charges_e": {"Cs": 0.88, "Y": 2.1, "Co": 1.16, "Br": -0.69}, "mean_basin_volumes_Å3": {"Cs": 39.5, "Y": 14.7, "Co": 11.7, "Br": 39.3}}, "ground_state": {"method": "r²SCAN+U+rVV10", "program": "our DFT code", "energy_above_hull_meV_per_atom": 56, "magnetic_order": "ferromagnetic", "kind_of_order_is_decided_in_this_method": false}, "notes_on_the_results": {"notes": ["The basins leave out 11% of the cell, where the density is under 0.001 electrons per bohr³.", "The remaining notes are on the crystal's structure and ground state.", "The crystal's relaxation began in space group P312 with 9 atoms in the primitive cell, and didn't keep that symmetry.", "The magnetic order is undecided, since the lowest states are too close to rank with confidence.", "The gap depends on the order: in r²SCAN+U+rVV10 and on the same k-points, another state, with opposed spins and no net moment, has a gap that is 0.07 eV wider."]}, "run_times": {"this_property": ["Our DFT code, r²SCAN+U+rVV10 single point with Bader charges (9 atoms, 180 k-points, spin-polarised): 54 s on 16 vCPUs (Intel Xeon)."]}}